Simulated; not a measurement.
{"formula": "MgSi2", "space_group": "R-3m", "property": "a calculation that gave no result", "of": {"calculation": "a search for hops corrected by DFT", "settings": {"ion": "Si", "by": "interstitial", "directions": 3}}, "method": {"name": "a search for hops corrected by DFT, for the crystal as relaxed in r²SCAN", "program": "UPET 0.3.1, and the DFT code"}, "caution": "The crystal's structure or ground state is in some doubt; see the notes after the results.", "structure": {"cell": {"a": 3.733, "c": 14.282}, "sites": [["Mg", "3a", 0, 0, 0], ["Si", "6c", 0, 0, 0.2018]], "relaxed_in": "r²SCAN", "starting_structure": "a calculated one from the Alexandria database"}, "ground_state": {"method": "r²SCAN", "program": "dft", "energy_above_hull_meV_per_atom": 133, "magnetic_order": "none"}, "notes_on_the_results": {"notes": ["No barrier is given for interstitial Si in all three directions, since DFT didn't settle the saddle in 10 steps from the learned potential's structure. The search ran in the learned potential PET-OMat, in a supercell of 48 atoms that repeats every 9.8 Å, with the crystal's lattice held. The interstitial is neutral, since the crystal is a metal. As the potential relaxes it, without DFT, the interstitial is at (0.33, 0.67, 0.31), with 4 Si at 2.33 to 2.56 Å and 3 Mg at 2.65 Å. Energies are counted from the interstitial's lowest form, and the potential's values, with the same correction for the cell's size, are in brackets. Those values, all of the potential's other figures below and the lengths of the hops come from structures that the potential relaxed and DFT didn't. The hop calculated in r²SCAN is one in which 2 atoms move together, by 3.30 and 2.61 Å, with its saddle at 2.04 eV (1.48). DFT's steps broke off before they had settled the saddle at 2.04 eV, so that energy is only the last step's, and is no result. The potential's own energies, on structures that it relaxed and DFT didn't, give 1.48 eV. Taken as they stand, DFT's give a path in all three directions at 2.04 eV, which includes −0.02 eV for the cell's size, from structures that the potential relaxed and DFT didn't. That figure comes from a run that broke down, so it is no result. The path also needs 1 other kind of hop, with a lower saddle, which only the potential calculated. Within one search, any second potential only recalculates the energies, with no atom moved, and its figures aren't given here.", "The remaining notes are on the crystal's structure and ground state.", "Learned potentials relaxed some other structures of this formula and put them higher, and DFT didn't calculate them, so one may still be lower."]}, "run_times": {"this_calculation": ["The learned potential PET-MAD, relaxations and nudged elastic bands for an interstitial's hops, then single points of the smaller cell in PET-OMat (49 atoms, at least 14 paths, minima and saddles relaxed again with 289 atoms): 4.4 h on 16 vCPUs (AMD EPYC).", "The learned potential PET-OMat, relaxations and nudged elastic bands for an interstitial's hops, then single points of the smaller cell in PET-MAD (49 atoms, at least 17 paths, minima and saddles relaxed again with 289 atoms): 4.1 h on 16 vCPUs (AMD EPYC).", "The learned potential PET-OMat, finite-difference Hessian to precondition DFT's steps, 2 runs (49 atoms): 32 to 34 s each on 4 vCPUs (AMD EPYC).", "r²SCAN single point, 13 runs (49 atoms, 80 k-points): 30 s to 2.0 min each on 16 vCPUs, summing to 16 min.", "Together these used 139 vCPU-hours."]}}